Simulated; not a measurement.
{"formula": "BaZnBe2(BO3)2F2", "space_group": "P-3", "property": "refractive index and optical absorption", "method": {"name": "r²SCAN by independent particles, moved to HSE06's gap, without excitons, local fields, phonons or spin–orbit coupling", "program": "dft", "known_error": "In our tests on 54 crystals with direct gaps over 1.2 eV, it missed the refractive index measured below the gap by 3% on average, while Abbe numbers were about a quarter too high, and absorption near the edge was often only half the measured."}, "notes": ["The onsets share the error of HSE06's gap. In our tests on 19 crystals other than halides to which it gave over 6 eV, HSE06 missed the measured gap, mostly an edge of absorption, by 0.65 eV on average, and was usually too narrow.", "The remaining notes are on the crystal's structure and ground state.", "The gap in r²SCAN is typically 20 to 30% too narrow, by our tests."], "structure": {"cell": {"a": 4.598, "c": 7.686}, "sites": [["Ba", "1a", 0, 0, 0], ["Zn", "1b", 0, 0, 0.5], ["Be", "2d", "1/3", "2/3", 0.2758], ["B", "2d", "1/3", "2/3", 0.6715], ["O", "6g", 0.0263, 0.375, 0.6719], ["F", "2d", "1/3", "2/3", 0.0652]], "relaxed_in": "r²SCAN", "starting_structure": "a calculated one from the Open Quantum Materials Database"}, "values": {"refractive_index_at_long_wavelengths": 1.66, "electronic_permittivity": 2.77, "refractive_index_at_589_nm": 1.68, "refractive_index_at_589_nm_by_polarisation": {"across c": 1.69, "along c": 1.65}, "birefringence_at_long_wavelengths": 0.038, "birefringence_at_589_nm": 0.039, "abbe_number": 82, "onset_of_direct_absorption_at_1_per_μm_eV": 7.82, "onset_above_band_gap_eV": 0.56, "onset_of_direct_absorption_at_10_per_μm_eV": 8.4, "direct_absorption_at_589_nm_per_μm": 0, "efficiency_of_an_ideal_solar_cell_0.5_μm_thick_by_direct_absorption_percent": 0.0}, "ground_state": {"method": "r²SCAN", "program": "dft", "energy_above_hull_meV_per_atom": 0, "magnetic_order": "none"}, "notes_on_the_results": {"notes": ["Every transition is moved up by 1.34 eV, which makes the least direct gap 7.54 eV, as in HSE06. The band gap in HSE06 is 7.27 eV, and without phonons nothing is absorbed between the two.", "The transition across r²SCAN's least direct gap, at Γ, is forbidden or nearly so: its Kane energy 2|p|²/m is under 0.01 eV. The first transition at that point whose mean Kane energy is 1 eV or more lies 0.24 eV higher.", "Some polarisation reaches 1 per μm at 7.80 eV, and at 8.46 eV all of them do, a spread of 0.66 eV. By axis, it is first reached at 7.80 eV across c and 8.46 eV along c.", "Up to 15 eV, the mean ε₂, smoothed, has peaks of 3.4 at 10.4 eV, 2.9 at 13.2 eV and 2.7 at 14.2 eV."]}, "run_times": {"this_property": ["HSE06 single point with band energies (14 atoms, 48 k-points, bands at 2 k-points): 12 s on 16 vCPUs (AMD EPYC).", "r²SCAN single point with independent-particle optics, 2 runs (14 atoms, 150 k-points): 13 s (1 k-point for the optics, 31 empty bands) and 11 min (42 empty bands) on 4 vCPUs (AMD EPYC).", "Together these used 49 vCPU-minutes."]}}